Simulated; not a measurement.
{"formula": "Zr2SbP", "space_group": "P6_3/mmc", "property": "Bader charges", "method": {"name": "r²SCAN, with Bader's analysis of the density", "program": "our DFT code", "known_error": "In our tests on over 100 crystals, our DFT code's and VASP's mean charges of an element differed by 0.01 e in the median, and by about 0.3 e at most, in perchlorates, where our DFT code's match a calculation with all the electrons."}, "notes": ["A Bader charge is not an oxidation state: in a salt it's usually smaller, and in an alloy it also counts how the atoms share the space.", "Our own script averages the atoms' charges, and gives any maximum of the density on a bond between two like atoms of a non-metal or metalloid to those atoms.", "Electrons between the atoms, as in an electride, count as an atom's unless the density has a maximum there.", "The values leave out spin–orbit coupling."], "values": {"mean_charges_e": {"Zr": 1.59, "Sb": -1.27, "P": -1.91}, "mean_basin_volumes_Å3": {"Zr": 14.7, "Sb": 31.7, "P": 24.1}}, "structure": {"cell": {"a": 3.843, "c": 13.326}, "sites": [["Zr", "4f", "1/3", "2/3", 0.6029], ["Sb", "2c", "1/3", "2/3", 0.25], ["P", "2a", 0, 0, 0]], "relaxed_in": "r²SCAN", "starting_structure": "a calculated one from the Materials Project"}, "ground_state": {"method": "r²SCAN", "program": "our DFT code", "energy_above_hull_meV_per_atom": 0, "magnetic_order": "none"}, "run_times": {"this_property": ["Our DFT code, r²SCAN single point with Bader charges (8 atoms, 676 k-points): 19 s on 4 vCPUs (Intel Xeon)."]}}